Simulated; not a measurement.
{"material": "amorphous Hf₆₂La₃₈ oxide", "nominal_atomic_percent": {"Hf": 22.06, "La": 13.52, "O": 64.41}, "how_its_cells_were_made": "The learned potential PET-MAD-S 1.6 cooled 6 melts of about 103 atoms (starting temperature 4300 to 4500 K) at 96 to 99 K/ps, with its pressure corrected to DFT's, to 45% of their starting temperature, and then to 300 K in a few ps. VASP, in r²SCAN+rVV10 without spin, then relaxed each glass's atoms and volume at 0 K. Springs kept the hot anions from pairing. So fast a quench leaves more disorder than a real glass has, and the composition may really crystallise or unmix.", "cell": "Number 4 of 6. One cell's values scatter about the glass's.", "atoms_in_the_cell": {"Hf": 22, "La": 14, "O": 65}, "structure": {"method": "A learned potential's quench, last relaxed in r²SCAN+rVV10 by our DFT code.", "cubic_cell_side_angstrom": 11.216, "positions_angstrom": {"Hf": [[7.66, 7.09, 3.79], [7.41, 0.5, 10.16], [7.75, 5.22, 6.33], [9.24, 1.95, 5.0], [3.94, 4.84, 5.33], [4.94, 0.97, 1.19], [5.65, 9.09, 10.99], [8.83, 1.85, 1.52], [0.28, 3.37, 11.15], [9.77, 2.95, 8.31], [3.58, 3.71, 10.87], [9.62, 4.85, 2.52], [1.67, 8.6, 7.66], [4.13, 1.05, 4.68], [0.78, 0.8, 6.09], [10.28, 9.03, 5.04], [1.9, 8.93, 10.95], [7.45, 10.89, 6.97], [3.58, 9.69, 2.49], [4.69, 8.49, 5.29], [8.66, 8.19, 0.64], [2.01, 3.74, 7.75]], "La": [[7.68, 5.0, 10.46], [0.08, 6.26, 9.65], [1.75, 3.11, 3.35], [6.26, 3.43, 3.2], [10.75, 10.93, 9.37], [3.73, 0.11, 8.43], [7.0, 10.47, 3.52], [4.72, 6.54, 1.89], [1.33, 6.8, 2.47], [8.05, 7.96, 8.02], [0.12, 10.92, 1.92], [11.16, 5.76, 5.76], [4.33, 6.6, 8.51], [5.87, 2.88, 7.73]], "O": [[4.45, 6.64, 6.02], [7.53, 0.89, 5.43], [6.18, 9.6, 6.28], [3.39, 8.01, 3.61], [2.19, 1.0, 4.64], [9.29, 6.09, 7.36], [8.33, 3.83, 1.15], [8.91, 9.55, 6.42], [1.23, 10.85, 10.97], [8.66, 3.34, 6.46], [4.61, 5.39, 10.68], [9.85, 4.31, 9.87], [0.17, 4.84, 3.49], [8.69, 3.13, 3.47], [4.77, 3.01, 1.16], [3.86, 8.54, 0.7], [7.55, 9.82, 0.01], [3.24, 5.32, 3.4], [8.94, 7.13, 10.21], [1.18, 10.61, 7.54], [10.3, 9.22, 0.8], [4.63, 1.2, 6.53], [7.9, 2.48, 9.26], [10.11, 1.2, 7.04], [4.1, 2.39, 9.51], [5.95, 8.21, 9.2], [9.06, 0.61, 3.08], [6.04, 4.23, 5.56], [5.23, 11.14, 10.57], [3.37, 9.09, 6.69], [11.11, 2.08, 9.56], [0.04, 4.16, 7.59], [11.2, 10.68, 4.66], [4.06, 3.03, 4.27], [6.5, 5.64, 2.9], [8.89, 6.66, 2.02], [1.94, 6.58, 8.01], [0.09, 8.09, 6.54], [2.0, 4.42, 5.76], [11.17, 2.3, 4.86], [6.97, 1.35, 0.86], [8.89, 5.53, 4.51], [8.41, 10.48, 8.82], [6.78, 5.25, 8.2], [8.72, 8.84, 3.64], [3.13, 9.06, 9.33], [1.68, 9.22, 1.89], [6.01, 8.21, 3.61], [5.44, 10.2, 1.73], [7.22, 7.08, 5.79], [3.18, 0.46, 2.08], [2.05, 3.34, 0.95], [6.59, 7.53, 0.72], [9.29, 0.74, 11.13], [11.13, 7.53, 4.02], [3.95, 4.37, 7.46], [0.48, 8.64, 9.4], [2.02, 1.85, 7.36], [10.9, 5.07, 0.89], [5.63, 1.2, 3.17], [1.53, 7.01, 0.12], [10.87, 2.28, 1.54], [4.44, 10.31, 4.27], [6.29, 0.59, 8.37], [1.79, 4.22, 9.78]]}}, "density": {"method": "The volume that VASP's r²SCAN+rVV10 gave after the learned potential's quench.", "known_error": "It was 4% from the measured density (root mean square) in 45 oxide glasses and dense films.", "g_per_cm3": 8.13}, "thermal_conductivity": {"method": "Calculated by the harmonic theory of Allen and Feldman, in r²SCAN+rVV10 without spin, by our plane-wave PAW DFT code. That relaxed the cell's atoms again at its volume, to 0.003 eV/Å, and found its force constants by perturbation theory, at 500 eV and Γ. They were interpolated to 4×4×4 wavevectors, with the long-ranged forces of the Born charges. A mode's diffusivity sums its couplings to the others by the heat flux, and we gave that sum's delta function a Gaussian's standard deviation of 0.95 meV, which is four spacings of the lower half of the modes. The modes have Bose–Einstein statistics, and the structure is frozen at every temperature. Anharmonicity, the long free paths of sound waves, any electrons' heat and a film's interfaces are left out.", "known_error": "It usually reads low, and it failed its check on films. For about 55 bulk oxide glasses at room temperature, it gave a median 0.8 of the measured value, and 0.65 to 1.1 for eight in ten. About a quarter of those were measured as diffusivities, which we multiplied by our own heat capacities. For 19 oxide and nitride films the median was 0.8 too, but that range was 0.5 to 1.6, and it predicted the changes between one laboratory's films no better than assuming none. In–Zn and In–Ga–Zn oxides read 0.45 to 0.75, and no oxide of Hf or Zr could be checked. Other temperatures are nearly unchecked, and the cold values can be much lower still, as Si₃N₄'s was at 100 K.", "at_300_k_w_per_m_k": 0.799, "along_x_y_and_z_at_300_k_w_per_m_k": [0.768, 0.849, 0.781], "by_temperature_w_per_m_k": {"100 K": 0.434, "150 K": 0.579, "200 K": 0.68, "250 K": 0.75, "300 K": 0.799, "400 K": 0.858, "500 K": 0.89, "600 K": 0.909}}, "dielectric_response": {"method": "Perturbation theory in r²SCAN+rVV10 by our DFT code, on a shifted 2×2×2 mesh, with the ions' part from the harmonic modes at Γ. One soft mode can dominate that part in a cell.", "known_error": "These weren't themselves checked against measurements. In 356 oxide cells both constants were a median 2% above those of a method in VASP, whose static constant erred by about 25% against measured oxides. That one was 1.6 to 1.8 times too high for five of nine films with much La or Zr, and only 0.4 to 0.6 of the four highest measured constants, those of Nb₂O₅, SrTa₂O₆, LaLuO₃ and a bismuth borate.", "electronic_dielectric_constant": 4.32, "static_dielectric_constant": 25.8, "mean_born_charges_e": {"Hf": 4.84, "La": 4.26, "O": -2.56}}, "run_times": ["r²SCAN+rVV10 relaxation, perturbation theory with a field and Allen–Feldman sums in our DFT code (101 atoms): 739 s on 16 vCPUs (AMD EPYC)."]}